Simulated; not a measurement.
{"formula": "BaAg2MnV2O8", "space_group": "P-3", "property": "dielectric response", "method": {"name": "r²SCAN+U (U = 1.7 eV on Mn and 1 eV on V) finite displacements for the vibrations and the Born charges, by forces and Berry phases, and HSE06 perturbation theory for the electronic permittivity, at 0 K, in its magnetic order", "program": "dft", "known_error": "In our tests of this method on magnetic insulators in which HSE06 gave a value, most of them with a U, the electronic permittivity was typically 5% from the measured one (12 crystals, whose mean errors reached 10%), and the static one typically 7% (15, many measured at room temperature, whose mean errors reached 21%)."}, "notes": ["Perturbation theory here doesn't take r²SCAN with spin, so the electronic permittivity is HSE06's, on the same structure.", "The indices and the reflectance, at normal incidence, hold well below the gap and above the vibrations, and the polarisability is by Clausius and Mossotti's relation. A single permittivity is a mean over directions, and the single index and the reflectance follow from the mean electronic permittivity. The principal indices are listed lowest first, and the birefringence is their spread.", "Tensors have x along a and y in the plane of a and b, and a Born tensor is that of the atom at its site's listed position, with a row for each direction of the field. An element's sites are numbered in the structure's order.", "The listed frequencies are harmonic, at Γ and transverse, with each degenerate set given once. Stability away from Γ wasn't calculated.", "The remaining notes are on the crystal's structure and ground state.", "In our tests on oxides, the gap in r²SCAN with a U missed measured ones by 0.5 eV on average, and was about as often too wide as too narrow.", "r²SCAN+U can choose the wrong magnetic order, or give one to a crystal that really has none."], "caution": "Some of these results are doubtful; see the notes after them.", "structure": {"cell": {"a": 5.557, "c": 7.286}, "sites": [["Ag", "2d", "1/3", "2/3", 0.3183], ["Ba", "1a", 0, 0, 0], ["Mn", "1b", 0, 0, 0.5], ["V", "2d", "1/3", "2/3", 0.7548], ["O", "2d", "1/3", "2/3", 0.9848], ["O", "6g", 0.0866, 0.3366, 0.6821]], "relaxed_in": "r²SCAN+U (U = 1.7 eV on Mn and 1 eV on V)", "starting_structure": "a measured one from the Crystallography Open Database"}, "values": {"static_permittivity": null, "electronic_permittivity": 4.25, "ionic_permittivity": null, "refractive_index": 2.06, "principal_refractive_indices": [2.052, 2.066, 2.066], "birefringence": 0.014, "reflectance_below_the_gap": 0.12, "electronic_polarisability_Å3_per_formula_unit": 24.2, "static_permittivity_tensor": null, "electronic_permittivity_tensor": [[4.27, 0, 0], [0, 4.27, 0], [0, 0, 4.21]], "born_charges_e": [{"site": "Ag", "mean": 1.24, "tensor": [[1.26, -0.16, 0], [0.16, 1.26, 0], [0, 0, 1.21]]}, {"site": "Ba", "mean": 2.83, "tensor": [[2.83, 0.11, 0], [-0.11, 2.83, 0], [0, 0, 2.84]]}, {"site": "Mn", "mean": 2.84, "tensor": [[2.89, 0.37, 0], [-0.37, 2.89, 0], [0, 0, 2.74]]}, {"site": "V", "mean": 3.83, "tensor": [[3.89, 0.11, 0], [-0.11, 3.89, 0], [0, 0, 3.73]]}, {"site": "O1", "mean": -1.76, "tensor": [[-0.95, 0.04, 0], [-0.04, -0.95, 0], [0, 0, -3.37]]}, {"site": "O2", "mean": -2.05, "tensor": [[-1.48, -0.65, -0.22], [-0.49, -3.22, -0.65], [-0.08, -0.53, -1.45]]}], "infrared_active_frequencies_cm-1": [33, 80, 92, 128, 145, 199, 233, 271, 335, 358, 391, 754, 794, 871], "permittivity_that_each_adds": null, "other_optical_frequencies_cm-1": [63, 64, 132, 159, 174, 276, 347, 354, 388, 739, 809, 879], "highest_polar_longitudinal_frequency_cm-1": 937}, "ground_state": {"method": "r²SCAN+U", "program": "dft", "energy_above_hull_meV_per_atom": 8, "magnetic_order": "ferromagnetic", "kind_of_order_is_decided_in_this_method": false}, "notes_on_the_results": {"notes": ["The static permittivity is too unsure to count as a result. It rests on a polar vibration so soft, at 33 cm⁻¹, that a small error in the forces would change it by more than a fifth. As calculated, the static permittivity would be 24.4 in the plane of a and b and 10.8 along c, with a mean of 19.9. The polar vibrations' mean frequency, weighted by what each adds and taken over inverse squares, is only roughly 42 cm⁻¹.", "The lowest optical vibration's kinetic energy is 51% Ba and 39% O, and the highest one's 74% O and 26% V.", "The structure's symmetry forbids piezoelectricity.", "For comparison, the crystal was relaxed again and calculated wholly in PBEsol, with a U of 3.9 eV on Mn and 2.4 eV on V. Its volume there is 1.4% smaller. That gives a mean electronic permittivity of 5.14 and no firm static one, with the lowest vibration at 26i cm⁻¹. That relaxation, and any run in PBEsol with phonons or Berry phases, count in this record's times, but not in its values.", "The remaining notes are on the crystal's structure and ground state.", "The magnetic order is undecided, since the lowest states are too close to rank with confidence.", "The gap depends on the order: in r²SCAN+U and on the same k-points, another state, with opposed spins and no net moment, has a gap that is 0.06 eV wider."]}, "run_times": {"this_property": ["r²SCAN+U finite-difference Γ-point phonons with their ground state (14 atoms, 81 k-points, spin-polarised): 5.3 min on 16 vCPUs (AMD EPYC).", "r²SCAN+U single point with Berry-phase polarisation (14 atoms, 144 k-points, spin-polarised): 44 s on 4 vCPUs (AMD EPYC).", "r²SCAN+U single point with Berry-phase polarisation, 14 runs (14 atoms, 144 k-points, spin-polarised): 54 to 79 s each on 16 vCPUs (AMD EPYC), summing to 15 min.", "HSE06 single point (14 atoms, 24 k-points, spin-polarised): 23 s on 16 vCPUs (AMD EPYC).", "HSE06 DFPT permittivity and Born charges with their ground state (14 atoms, 24 k-points, spin-polarised): 6.8 min on 16 vCPUs (AMD EPYC).", "PBEsol+U single point, 2 runs (14 atoms, spin-polarised): 6 s (4×4×4 k-mesh) and 14 s (192 k-points) on 4 vCPUs (AMD EPYC).", "PBEsol+U relaxation (14 atoms, 4×4×4 k-mesh, spin-polarised, 6 steps): 15 s on 16 vCPUs (Intel Xeon).", "PBEsol+U single point with band energies, 2 runs (14 atoms, 192 k-points, spin-polarised): 11 s (bands at 52 k-points) and 11 s (bands at 42 k-points) on 16 vCPUs (AMD EPYC).", "PBEsol+U single point with band energies (14 atoms, 192 k-points, bands at 19 k-points, spin-polarised): 14 s on 4 vCPUs (AMD EPYC).", "PBEsol+U DFPT Γ-point phonons, permittivity and Born charges with their ground state (14 atoms, 81 k-points, 160-point k-mesh for the field's response in a reduced basis, spin-polarised): 4.9 min on 16 vCPUs (AMD EPYC).", "Together these used 9.0 vCPU-hours."]}}